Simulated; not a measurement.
{"series": "Responses to fields and strains: Al0.67Sc0.33N with 3n Zn on cation sites and n anion vacancies, in a cell of 48 formula units, stress-free", "what_changes": "the number n", "about": "These values are gathered from the members' own records, and the series may have further members that aren't given here. A pair of members is compared in the methods that have both. The methods disagree on it if two put it in opposite orders, each by more than any stated margin, and it's otherwise too close to tell if one is within that margin. Signs are counted likewise. A percentage is null where the mean size is within the margin. Agreement between methods doesn't show that they're right.", "quantities": [{"quantity": "the wurtzite phase's static permittivity along c", "methods_and_checks": ["DFT, for one domain at 0 K, from structures that the learned potential PET-MAD proposed. Each functional has its own relaxations. Against measurements, the static permittivity of stress-free cells in r²SCAN+rVV10 had errors of −35 to +15% (9 values) in AlN and its alloys."], "members": [{"member": "n = 0 (Al32Sc16N48)", "r²SCAN+rVV10": 12.93, "r²SCAN": 12.89, "PBEsol": 13.91, "LDA": 13.76, "HSE06": 12.78}, {"member": "n = 1 (Al29Sc16Zn3N47)", "r²SCAN+rVV10": 13.31, "r²SCAN": 13.27, "PBEsol": 14.35, "LDA": 14.18, "HSE06": 13.08}, {"member": "n = 2 (Al26Sc16Zn6N46)", "r²SCAN+rVV10": 14.68, "r²SCAN": 14.6, "PBEsol": 15.87, "LDA": 15.74, "HSE06": 14.26}, {"member": "n = 3 (Al23Sc16Zn9N45)", "r²SCAN+rVV10": 14.7, "r²SCAN": 14.65, "PBEsol": 15.73, "LDA": 15.51, "HSE06": 14.08}], "agreement": {"margin": 0.05, "all methods": {"on_each_member's_sign": {"agree": 4, "disagree": 0}, "on_each_pair's_order": {"agree": 5, "disagree": 0, "too_close_to_tell": 1}}, "r²SCAN against r²SCAN+rVV10": {"on_each_member's_sign": {"agree": 4, "disagree": 0}, "on_each_pair's_order": {"agree": 5, "disagree": 0, "too_close_to_tell": 1}, "mean_difference": -0.0525, "mean_absolute_difference_as_percent_of_the_mean_size": 0.4, "mean_absolute_difference_in_changes_between_members_as_percent_of_their_mean_size": 1.9}, "PBEsol against r²SCAN+rVV10": {"on_each_member's_sign": {"agree": 4, "disagree": 0}, "on_each_pair's_order": {"agree": 5, "disagree": 0, "too_close_to_tell": 1}, "mean_difference": 1.06, "mean_absolute_difference_as_percent_of_the_mean_size": 7.6, "mean_absolute_difference_in_changes_between_members_as_percent_of_their_mean_size": 9.6}, "LDA against r²SCAN+rVV10": {"on_each_member's_sign": {"agree": 4, "disagree": 0}, "on_each_pair's_order": {"agree": 5, "disagree": 0, "too_close_to_tell": 1}, "mean_difference": 0.893, "mean_absolute_difference_as_percent_of_the_mean_size": 6.4, "mean_absolute_difference_in_changes_between_members_as_percent_of_their_mean_size": 11.8}, "HSE06 against r²SCAN+rVV10": {"on_each_member's_sign": {"agree": 4, "disagree": 0}, "on_each_pair's_order": {"agree": 5, "disagree": 0, "too_close_to_tell": 1}, "mean_difference": -0.355, "mean_absolute_difference_as_percent_of_the_mean_size": 2.6, "mean_absolute_difference_in_changes_between_members_as_percent_of_their_mean_size": 24.0}}}, {"quantity": "the wurtzite phase's e33, in C/m²", "methods_and_checks": ["DFT, for one domain at 0 K, from structures that the learned potential PET-MAD proposed. Each functional has its own relaxations. Against measurements, the constants e of stress-free cells in r²SCAN+rVV10 had errors of −13 to +24% (14 values) in AlN and its alloys."], "members": [{"member": "n = 0 (Al32Sc16N48)", "r²SCAN+rVV10": 2.52, "r²SCAN": 2.41, "PBEsol": 2.69, "LDA": 2.85, "HSE06": 2.53}, {"member": "n = 1 (Al29Sc16Zn3N47)", "r²SCAN+rVV10": 2.52, "r²SCAN": 2.42, "PBEsol": 2.67, "LDA": 2.82, "HSE06": 2.52}, {"member": "n = 2 (Al26Sc16Zn6N46)", "r²SCAN+rVV10": 2.5, "r²SCAN": 2.45, "PBEsol": 2.64, "LDA": 2.74, "HSE06": 2.49}, {"member": "n = 3 (Al23Sc16Zn9N45)", "r²SCAN+rVV10": 2.39, "r²SCAN": 2.33, "PBEsol": 2.47, "LDA": 2.58, "HSE06": 2.33}], "agreement": {"margin": 0.015, "all methods": {"on_each_member's_sign": {"agree": 4, "disagree": 0}, "on_each_pair's_order": {"agree": 3, "disagree": 2, "too_close_to_tell": 1}}, "r²SCAN against r²SCAN+rVV10": {"on_each_member's_sign": {"agree": 4, "disagree": 0}, "on_each_pair's_order": {"agree": 3, "disagree": 2, "too_close_to_tell": 1}, "mean_difference": -0.08, "mean_absolute_difference_as_percent_of_the_mean_size": 3.2, "mean_absolute_difference_in_changes_between_members_as_percent_of_their_mean_size": 53.7}, "PBEsol against r²SCAN+rVV10": {"on_each_member's_sign": {"agree": 4, "disagree": 0}, "on_each_pair's_order": {"agree": 5, "disagree": 0, "too_close_to_tell": 1}, "mean_difference": 0.135, "mean_absolute_difference_as_percent_of_the_mean_size": 5.4, "mean_absolute_difference_in_changes_between_members_as_percent_of_their_mean_size": 68.3}, "LDA against r²SCAN+rVV10": {"on_each_member's_sign": {"agree": 4, "disagree": 0}, "on_each_pair's_order": {"agree": 5, "disagree": 0, "too_close_to_tell": 1}, "mean_difference": 0.265, "mean_absolute_difference_as_percent_of_the_mean_size": 10.7, "mean_absolute_difference_in_changes_between_members_as_percent_of_their_mean_size": 117.1}, "HSE06 against r²SCAN+rVV10": {"on_each_member's_sign": {"agree": 4, "disagree": 0}, "on_each_pair's_order": {"agree": 5, "disagree": 0, "too_close_to_tell": 1}, "mean_difference": -0.015, "mean_absolute_difference_as_percent_of_the_mean_size": 0.8, "mean_absolute_difference_in_changes_between_members_as_percent_of_their_mean_size": 53.7}}}, {"quantity": "the wurtzite phase's d33 with its plane clamped, in pm/V", "methods_and_checks": ["DFT, for one domain at 0 K, from structures that the learned potential PET-MAD proposed. Each functional has its own relaxations. Against measurements, the constants d of stress-free cells in r²SCAN+rVV10 had errors of −22 to +28% (9 values) in AlN and its alloys."], "members": [{"member": "n = 0 (Al32Sc16N48)", "r²SCAN+rVV10": 12.06, "r²SCAN": 11.32, "PBEsol": 14.52, "LDA": 15.29, "HSE06": 12.17}, {"member": "n = 1 (Al29Sc16Zn3N47)", "r²SCAN+rVV10": 12.79, "r²SCAN": 12.08, "PBEsol": 15.21, "LDA": 15.79, "HSE06": 12.88}, {"member": "n = 2 (Al26Sc16Zn6N46)", "r²SCAN+rVV10": 13.84, "r²SCAN": 13.42, "PBEsol": 16.31, "LDA": 16.4, "HSE06": 13.86}, {"member": "n = 3 (Al23Sc16Zn9N45)", "r²SCAN+rVV10": 14.98, "r²SCAN": 14.48, "PBEsol": 17.15, "LDA": 17.38, "HSE06": 14.6}], "agreement": {"margin": 0.05, "all methods": {"on_each_member's_sign": {"agree": 4, "disagree": 0}, "on_each_pair's_order": {"agree": 6, "disagree": 0}}, "r²SCAN against r²SCAN+rVV10": {"on_each_member's_sign": {"agree": 4, "disagree": 0}, "on_each_pair's_order": {"agree": 6, "disagree": 0}, "mean_difference": -0.592, "mean_absolute_difference_as_percent_of_the_mean_size": 4.4, "mean_absolute_difference_in_changes_between_members_as_percent_of_their_mean_size": 11.9}, "PBEsol against r²SCAN+rVV10": {"on_each_member's_sign": {"agree": 4, "disagree": 0}, "on_each_pair's_order": {"agree": 6, "disagree": 0}, "mean_difference": 2.38, "mean_absolute_difference_as_percent_of_the_mean_size": 17.7, "mean_absolute_difference_in_changes_between_members_as_percent_of_their_mean_size": 9.6}, "LDA against r²SCAN+rVV10": {"on_each_member's_sign": {"agree": 4, "disagree": 0}, "on_each_pair's_order": {"agree": 6, "disagree": 0}, "mean_difference": 2.8, "mean_absolute_difference_as_percent_of_the_mean_size": 20.8, "mean_absolute_difference_in_changes_between_members_as_percent_of_their_mean_size": 29.9}, "HSE06 against r²SCAN+rVV10": {"on_each_member's_sign": {"agree": 4, "disagree": 0}, "on_each_pair's_order": {"agree": 6, "disagree": 0}, "mean_difference": -0.04, "mean_absolute_difference_as_percent_of_the_mean_size": 1.1, "mean_absolute_difference_in_changes_between_members_as_percent_of_their_mean_size": 15.7}}}, {"quantity": "the wurtzite phase's thickness coupling kt², in %", "methods_and_checks": ["DFT, for one domain at 0 K, from structures that the learned potential PET-MAD proposed. Each functional has its own relaxations. Against measurements, the coupling of stress-free cells in r²SCAN+rVV10 had errors of −4 to +94% (7 values) in AlN and its alloys."], "members": [{"member": "n = 0 (Al32Sc16N48)", "r²SCAN+rVV10": 21.0, "r²SCAN": 19.3, "PBEsol": 24.0, "LDA": 26.4, "HSE06": 21.4}, {"member": "n = 1 (Al29Sc16Zn3N47)", "r²SCAN+rVV10": 21.5, "r²SCAN": 19.9, "PBEsol": 24.2, "LDA": 26.2, "HSE06": 21.9}, {"member": "n = 2 (Al26Sc16Zn6N46)", "r²SCAN+rVV10": 21.1, "r²SCAN": 20.2, "PBEsol": 23.4, "LDA": 24.4, "HSE06": 21.4}, {"member": "n = 3 (Al23Sc16Zn9N45)", "r²SCAN+rVV10": 21.6, "r²SCAN": 20.6, "PBEsol": 23.3, "LDA": 24.6, "HSE06": 21.4}], "agreement": {"margin": 0.15, "all methods": {"on_each_member's_sign": {"agree": 4, "disagree": 0}, "on_each_pair's_order": {"agree": 0, "disagree": 5, "too_close_to_tell": 1}}, "r²SCAN against r²SCAN+rVV10": {"on_each_member's_sign": {"agree": 4, "disagree": 0}, "on_each_pair's_order": {"agree": 3, "disagree": 1, "too_close_to_tell": 2}, "mean_difference": -1.3, "mean_absolute_difference_as_percent_of_the_mean_size": 6.1, "mean_absolute_difference_in_changes_between_members_as_percent_of_their_mean_size": 136.4}, "PBEsol against r²SCAN+rVV10": {"on_each_member's_sign": {"agree": 4, "disagree": 0}, "on_each_pair's_order": {"agree": 2, "disagree": 1, "too_close_to_tell": 3}, "mean_difference": 2.42, "mean_absolute_difference_as_percent_of_the_mean_size": 11.4, "mean_absolute_difference_in_changes_between_members_as_percent_of_their_mean_size": 195.5}, "LDA against r²SCAN+rVV10": {"on_each_member's_sign": {"agree": 4, "disagree": 0}, "on_each_pair's_order": {"agree": 2, "disagree": 2, "too_close_to_tell": 2}, "mean_difference": 4.1, "mean_absolute_difference_as_percent_of_the_mean_size": 19.2, "mean_absolute_difference_in_changes_between_members_as_percent_of_their_mean_size": 390.9}, "HSE06 against r²SCAN+rVV10": {"on_each_member's_sign": {"agree": 4, "disagree": 0}, "on_each_pair's_order": {"agree": 2, "disagree": 0, "too_close_to_tell": 4}, "mean_difference": 0.225, "mean_absolute_difference_as_percent_of_the_mean_size": 1.5, "mean_absolute_difference_in_changes_between_members_as_percent_of_their_mean_size": 86.4}}}, {"quantity": "the wurtzite phase's C33, in GPa", "methods_and_checks": ["DFT, for one domain at 0 K, from structures that the learned potential PET-MAD proposed. Each functional has its own relaxations. Against measurements, the stiffness of stress-free cells in r²SCAN+rVV10 had errors of −16 to +14% (19 values) in AlN and its alloys."], "members": [{"member": "n = 0 (Al32Sc16N48)", "r²SCAN+rVV10": 209.0, "r²SCAN": 213.0, "PBEsol": 185.0, "LDA": 187.0, "HSE06": 208.0}, {"member": "n = 1 (Al29Sc16Zn3N47)", "r²SCAN+rVV10": 197.0, "r²SCAN": 200.0, "PBEsol": 175.0, "LDA": 179.0, "HSE06": 196.0}, {"member": "n = 2 (Al26Sc16Zn6N46)", "r²SCAN+rVV10": 181.0, "r²SCAN": 182.0, "PBEsol": 162.0, "LDA": 167.0, "HSE06": 179.0}, {"member": "n = 3 (Al23Sc16Zn9N45)", "r²SCAN+rVV10": 159.0, "r²SCAN": 161.0, "PBEsol": 144.0, "LDA": 148.0, "HSE06": 160.0}], "agreement": {"margin": 1.5, "all methods": {"on_each_member's_sign": {"agree": 4, "disagree": 0}, "on_each_pair's_order": {"agree": 6, "disagree": 0}}, "r²SCAN against r²SCAN+rVV10": {"on_each_member's_sign": {"agree": 4, "disagree": 0}, "on_each_pair's_order": {"agree": 6, "disagree": 0}, "mean_difference": 2.5, "mean_absolute_difference_as_percent_of_the_mean_size": 1.3, "mean_absolute_difference_in_changes_between_members_as_percent_of_their_mean_size": 6.0}, "PBEsol against r²SCAN+rVV10": {"on_each_member's_sign": {"agree": 4, "disagree": 0}, "on_each_pair's_order": {"agree": 6, "disagree": 0}, "mean_difference": -20.0, "mean_absolute_difference_as_percent_of_the_mean_size": 10.7, "mean_absolute_difference_in_changes_between_members_as_percent_of_their_mean_size": 18.1}, "LDA against r²SCAN+rVV10": {"on_each_member's_sign": {"agree": 4, "disagree": 0}, "on_each_pair's_order": {"agree": 6, "disagree": 0}, "mean_difference": -16.2, "mean_absolute_difference_as_percent_of_the_mean_size": 8.7, "mean_absolute_difference_in_changes_between_members_as_percent_of_their_mean_size": 22.3}, "HSE06 against r²SCAN+rVV10": {"on_each_member's_sign": {"agree": 4, "disagree": 0}, "on_each_pair's_order": {"agree": 6, "disagree": 0}, "mean_difference": -0.75, "mean_absolute_difference_as_percent_of_the_mean_size": 0.7, "mean_absolute_difference_in_changes_between_members_as_percent_of_their_mean_size": 5.4}}}]}